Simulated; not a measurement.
{"formula": "SrCrO4", "space_group": "P2_1/c", "property": "the gap and the moments in HISS, a hybrid with two range separations", "method": {"name": "a middle-range hybrid, starting from the crystal as relaxed in r²SCAN", "program": "dft", "run_in": "HISS", "in_general": "HISS has exact exchange only at middle range (Lucero et al., 2012). Spin–orbit coupling and zero-point motion are left out. Allowing for those, in our tests it usually beat HSE06 in main-group semiconductors above 1.5 eV (tetrahedral ones mostly within 0.3), copper and silver halides, and wide-gap ionic crystals, though there it stays too narrow. Narrower gaps were too wide, and transition-metal oxides' by up to 3 eV. The DFT code gives the levels and the moments, and our own scripts find the band edges among them.", "caveats": ["The authors of HISS fitted its three parameters partly to the band gaps of a small set of solids, and this crystal may have been among them."]}, "notes": ["The DFT code calculated the crystal as relaxed in r²SCAN, with no atom moved, in HISS, which has exact exchange only at middle range, on PBE: at most 36%, where two electrons are 0.8 Å apart, and none where they meet or are far apart."], "values": {"band_gap_by_HISS_in_eV": 4.89, "excess_of_the_least_direct_gap_over_the_band_gap_by_HISS_in_eV": 0.03}, "structure": {"cell": {"a": 6.734, "b": 7.392, "c": 8.595, "beta": 126.57}, "sites": [["Sr", "4e", 0.1709, 0.1578, 0.2731], ["Cr", "4e", 0.3119, 0.6652, 0.1971], ["O", "4e", 0.1199, 0.6618, 0.6197], ["O", "4e", 0.2003, 0.5046, 0.2568], ["O", "4e", 0.33, 0.6019, 0.0238], ["O", "4e", 0.4071, 0.2202, 0.1217]], "relaxed_in": "r²SCAN", "starting_structure": "a measured one from the Crystallography Open Database"}, "notes_on_the_results": {"notes": ["Band gap (HISS): 4.89 eV, indirect, from the zone-boundary point k = (0.5, 0, 0) to a point near k = (0.25, 0.19, 0.17). At their nearest, the two edges' k-points lie 0.28 Å⁻¹ apart. The least direct gap is 4.92 eV, at a point near k = (0.5, 0.09, 0). r²SCAN's own gap is 3.12 eV, from the zone-boundary point k = (0.5, 0, 0) to a point near k = (0.1, 0.17, 0.13), and its least direct gap is 3.15 eV. Here k is in the reciprocal axes of the conventional cell."]}, "run_times": {"this_calculation": ["HISS single point with band energies (24 atoms, 20 k-points, bands at 10 k-points): 5.1 min on 16 vCPUs (Intel Xeon)."]}}